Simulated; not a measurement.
{"formula": "Au3ScO6", "space_group": "P-1", "property": "relaxed structure and formation energy", "method": {"name": "r²SCAN", "program": "our DFT code", "known_error": "On oxides and halides in our tests, it missed measured formation enthalpies by 0.07 eV per atom and volumes by 1% on average. Its competing phases and elements may have used any of our builds. Put on one zero, their energies agreed within 0.13 meV per atom in nine of ten, but about one magnetic run in fifty ended in another state."}, "notes": ["A learned potential took the relaxation's first steps, and DFT finished it. No distortion of lower symmetry was looked for, except any that an order of spins or orbitals brings, so the crystal may be unstable against one.", "The values with spin–orbit coupling rest on a further run, with no atom moved. All the others leave it out. In our tests on six compounds, our DFT code and VASP differed by 0.01 eV per atom on average in the coupling's effect on the formation energy.", "The hull is built from a list of measured and predicted phases of these elements, in the same method. Most of those were relaxed by a learned potential and then loosely by DFT, which in a few left the potential's cell as it was.", "In our tests the cohesive energies of 22 transition metals missed by 0.4 eV per atom on average, and a compound carries its elements' errors in proportion.", "A label such as Au1 counts that element's sites, in the structure's order.", "The formation energy is relative to fcc Au, hcp Sc (ferromagnetic in r²SCAN, unlike the real metal; the moments lower that metal by about 40 meV per Sc atom) and O₂ molecules.", "In our tests on compounds of Rh, Ir, Pd, Pt or Au with oxygen or a halogen, the gap in r²SCAN was typically 30 to 50% narrower than HSE06's, which may itself be too wide."], "caution": "Some of these results are doubtful; see the notes after them.", "values": {"formation_energy_eV_per_atom": -1.091, "energy_above_hull_meV_per_atom": 0, "cohesive_energy_eV_per_atom": 4.23, "band_gap_eV": 1.28, "gap_is_direct": false, "least_direct_gap_eV": 1.3, "density_g_per_cm3": 9.01, "volume_Å3_per_atom": 13.49, "magnetic_order": "none", "formation_energy_with_spin_orbit_eV_per_atom": -1.119, "band_gap_with_spin_orbit_eV": 1.26, "least_direct_gap_with_spin_orbit_eV": 1.26, "dimensions_of_bonding": 3, "is_polar": false, "nearest_neighbours_Å": {"Au–O": 1.97, "Sc–O": 2.08}, "neighbours": {"Au1, Au2 and Au3": "4 O at 1.97 to 2.01 Å [AuO₄ square, angles 77 to 103°]", "Sc": "6 O (2 at 2.08, 2 at 2.11 and 2 at 2.13 Å) [ScO₆ octahedron, angles 73 to 107°]", "O1, O2 and O3": "2 Au at 1.97 to 2.01 Å and 1 Sc at 2.08 to 2.13 Å"}, "shortest_distances_of_other_pairs_Å": {"Au–Au": 3.23, "Au–Sc": 3.23}, "lowest_mixture_of_other_formulas": [{"formula": "Au2O3", "space_group": "Fdd2", "share_of_atoms": 0.75, "formation_energy_eV_per_atom": -0.144, "structure_is_from": "the Materials Project"}, {"formula": "Sc2O3", "space_group": "Ia-3", "share_of_atoms": 0.25, "formation_energy_eV_per_atom": -3.857, "structure_is_from": "the Materials Project"}], "energy_above_that_mixture_meV_per_atom": -19}, "structure": {"cell": {"a": 4.367, "b": 5.727, "c": 5.832, "alpha": 67.9, "beta": 87.1, "gamma": 90.82}, "sites": [["Au", "1a", 0, 0, 0], ["Au", "1e", 0.5, 0.5, 0], ["Au", "1f", 0.5, 0, 0.5], ["Sc", "1g", 0, 0.5, 0.5], ["O", "2i", 0.1793, 0.1435, 0.6517], ["O", "2i", 0.2393, 0.6884, 0.154], ["O", "2i", 0.3172, 0.6549, 0.6745]], "relaxed_in": "r²SCAN", "before_relaxation": {"source": "a guess, made by putting other elements into another crystal's structure, and relaxing or resizing it with learned potentials", "space_group": "P-1", "cell": {"a": 4.405, "b": 5.75, "c": 5.786, "alpha": 68.73, "beta": 88.59, "gamma": 89.74}, "sites": [["Au", "1a", 0, 0, 0], ["Au", "1e", 0.5, 0.5, 0], ["Au", "1f", 0.5, 0, 0.5], ["Sc", "1g", 0, 0.5, 0.5], ["O", "2i", 0.1877, 0.1422, 0.6596], ["O", "2i", 0.2005, 0.6674, 0.1453], ["O", "2i", 0.3364, 0.6555, 0.6609]]}}, "notes_on_the_results": {"notes": ["Through its 4 O, Au1 shares edges with 2 Sc, and corners with 4 Au (Au–O–Au 127 to 131°). Through their 4 O, Au2 and Au3 each share corners with 4 Au (Au–O–Au 109 to 131°) and 4 Sc. Through its 6 O, Sc shares edges with 2 Au, and corners with 8 Au.", "Another structure of this formula, one built by analogy with a form of Pd₃ScO₆, in space group C2/m, lies 1 meV per atom above the crystal, which counts as a tie, and has nearly the same volume.", "No moments survive from a start with parallel spins.", "The band gap is indirect, from the zone-boundary point k = (0.5, 0.5, 0.5) to a point near k = (0.12, 0.11, 0.32). The least direct gap lies at the zone-boundary point k = (0.5, 0.5, 0.5). Here k is in the reciprocal axes of the conventional cell."]}, "run_times": {"relaxation_and_ground_state": ["The learned potential PET-MAD, first guess at the structure, which DFT may not use (10 atoms): 10 s on 4 vCPUs (Intel Xeon).", "Our DFT code, r²SCAN single point, 2 runs (10 atoms): 9 s (48 k-points) and 14 s (72 k-points, spin-polarised) on 4 vCPUs (AMD EPYC).", "Our DFT code, r²SCAN single point (10 atoms, 315 k-points): 7 s on 16 vCPUs (AMD EPYC).", "Our DFT code, r²SCAN relaxation (10 atoms, 72 k-points, 9 steps): 14 s on 16 vCPUs (AMD EPYC).", "Our DFT code, r²SCAN single point with band energies (10 atoms, 72 k-points, bands at 260 k-points): 9 s on 16 vCPUs (AMD EPYC).", "Our DFT code, r²SCAN single point with band energies, 2 runs (10 atoms, 72 k-points): 10 s (bands at 39 k-points) and 10 s (bands at 45 k-points) on 4 vCPUs (AMD EPYC).", "Our DFT code, r²SCAN+SOC single point with band energies (10 atoms, 48 k-points, bands at 14 k-points): 10 s on 16 vCPUs (AMD EPYC).", "Together these used 14 vCPU-minutes."]}}